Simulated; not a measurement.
{"formula": "Cs2HgSn3S8", "space_group": "P2_12_12_1", "property": "relaxed structure and ground state", "method": {"name": "r²SCAN", "program": "VASP 6.6.1", "in_general": "The crystal is relaxed with density functional theory in VASP, a plane-wave PAW code, using r²SCAN, a meta-GGA functional, with spin. DFT starts from a learned potential's guess (PET-MAD or PET-OMat) where that lies near the starting structure, and from the starting structure too where the guess goes far. A few collinear magnetic orders are tried wherever a moment survives, and the relaxation keeps the starting symmetry unless such an order lowers it. All this is at 0 K, for perfectly ordered crystals, without zero-point energy, spin–orbit coupling, a Hubbard U or long-range dispersion forces. VASP gives the energies, forces and stresses, and our own optimiser moves the atoms and the cell, with the stress corrected for the finite cutoff."}, "values": {"volume_Å3_per_atom": 32.13, "density_g_per_cm3": 3.98, "formation_energy_eV_per_atom": -0.746, "cohesive_energy_eV_per_atom": 3.24, "band_gap_eV": 2.15, "least_direct_gap_eV": 2.15, "magnetic_order": "none"}, "structure": {"cell": {"a": 7.782, "b": 12.748, "c": 18.138}, "sites": [["Cs", "4a", 0.2318, 0.1944, 0.1602], ["Cs", "4a", 0.2457, 0.1376, 0.5545], ["Hg", "4a", 0.0291, 0.9987, 0.3504], ["Sn", "4a", 0.0184, 0.4787, 0.652], ["Sn", "4a", 0.2292, 0.4317, 0.9844], ["Sn", "4a", 0.2332, 0.4542, 0.3205], ["S", "4a", -0.0017, 0.0949, 0.7398], ["S", "4a", 0.0094, 0.6078, 0.5512], ["S", "4a", 0.0233, 0.8896, 0.23], ["S", "4a", 0.0319, 0.8771, 0.4629], ["S", "4a", 0.2256, 0.8685, 0.854], ["S", "4a", 0.2304, 0.6238, 0.1577], ["S", "4a", 0.2369, 0.6158, 0.9464], ["S", "4a", 0.2402, 0.6376, 0.36]], "relaxed_in": "r²SCAN", "starting_structure": "a measured one from the Crystallography Open Database", "before_relaxation": {"space_group": "P2_12_12_1", "cell": {"a": 7.667, "b": 12.341, "c": 17.901}, "sites": [["Cs", "4a", 0.2379, 0.1837, 0.1593], ["Cs", "4a", 0.2458, 0.1368, 0.5541], ["Hg", "4a", 0.0301, 0.9951, 0.3503], ["Sn", "4a", 0.0148, 0.4811, 0.6516], ["Sn", "4a", 0.231, 0.4269, 0.9842], ["Sn", "4a", 0.2344, 0.4534, 0.3196], ["S", "4a", 0.0041, 0.0988, 0.7388], ["S", "4a", 0.0041, 0.6121, 0.5509], ["S", "4a", 0.0246, 0.8854, 0.2294], ["S", "4a", 0.0326, 0.871, 0.4628], ["S", "4a", 0.2288, 0.8666, 0.854], ["S", "4a", 0.231, 0.6222, 0.1593], ["S", "4a", 0.2383, 0.6161, 0.9473], ["S", "4a", 0.2402, 0.6425, 0.3586]]}}, "measured": ["Measured at an unlisted temperature: a = 7.667 Å, b = 12.341 Å and c = 17.901 Å (Morris et al., Chemistry of Materials, 2013; COD 4001814). The relaxed volume is 6.2% larger. In the measured cell, the relaxed fractional coordinates put every atom within 0.15 Å of its measured place. One Cs atom's nearest Cs in the measured crystal lies at 4.38 Å, and in the relaxed one those two lie 4.65 Å apart. Either the calculation or the measurement may be at fault, since published coordinates are often much less sure than the cell."], "notes_on_the_results": {"notes": ["Relaxed Cs₂HgSn₃S₈: space group P2_12_12_1, 56 atoms in the primitive cell, 32.13 Å³ per atom, 3.98 g/cm³", "Neighbours: Cs1 has 8 S at 3.62 to 4.19 Å [3 more S at 4.40 to 4.48 Å]. Cs2 has 9 S at 3.58 to 4.20 Å [1 more S at 4.99 Å]. Hg has 4 S at 2.55 to 2.59 Å [HgS₄ tetrahedron, angles 100 to 115°]. Sn1, Sn2 and Sn3 have 4 S at 2.35 to 2.46 Å [SnS₄, with angles of 94 to 118°]. S1, S2 and S8 have 2 Sn at 2.42 to 2.46 Å (86 to 102° apart) and 2 Cs at 3.76 to 4.20 Å. S3 and S5 have 1 Sn at 2.35 to 2.36 Å, 1 Hg at 2.55 to 2.59 Å (Sn–S–Hg 99 to 102°) and 2 Cs at 3.62 to 3.75 Å. S4 has 1 Sn at 2.35 Å, 1 Hg at 2.56 Å (Sn–S–Hg 98°) and 3 Cs (1 at 3.82, 1 at 4.07 and 1 at 4.12 Å). S6 has 1 Sn at 2.35 Å, 1 Hg at 2.58 Å (Sn–S–Hg 108°) and 1 Cs at 3.58 Å. S7 has 2 Sn at 2.45 and 2.46 Å (85° apart) and 3 Cs (1 at 3.71, 1 at 3.77 and 1 at 4.04 Å). The shortest Sn–Sn distance is 3.32 Å and Hg–Sn 3.71 Å.", "Formation energy: −0.746 eV per atom, from bcc Cs (space group Im-3m), solid Hg (space group R-3m), grey Sn (space group Fd-3m) and orthorhombic S₈ (space group Fddd).", "Magnetism: no moments survive from a start with parallel spins.", "Band gap (r²SCAN): 2.15 eV, direct, at Γ."]}, "run_times": {"this_calculation": ["The learned potential PET-MAD, first guess at the structure, which DFT may not use (56 atoms): 11 s on 4 vCPUs (Intel Xeon).", "VASP, r²SCAN single point, 2 runs (56 atoms): 25 min (4 k-points, spin-polarised, light settings) and 47 min (12 k-points) on 16 vCPUs (AMD EPYC).", "The learned potential PET-OMat, finite-difference Hessian to precondition DFT's relaxation (56 atoms): 23 s on 4 vCPUs (AMD EPYC).", "VASP, r²SCAN relaxation (56 atoms, 4 k-points, 3 steps): 57 min on 16 vCPUs (AMD EPYC).", "VASP, r²SCAN single point with band energies (56 atoms, 6 k-points, bands at 50 k-points): 3.5 h on 16 vCPUs (AMD EPYC).", "Together these used 91 vCPU-hours."]}}